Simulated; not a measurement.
{"material": "amorphous Fe₄₅B₂₉W₁₄Mn₁₂", "nominal_atomic_percent": {"B": 29.0, "Fe": 45.0, "Mn": 12.0, "W": 14.0}, "how_its_cells_were_made": "The learned potential PET-OMat-S 1.0 cooled 4 melts of about 100 atoms (starting temperature 3500 to 4000 K) at 97 to 110 K/ps, with its pressure corrected to DFT's, to 45% of their starting temperature, and then to 300 K in a few ps. VASP, in r²SCAN at one k-point, with collinear spin from a ferromagnetic start, then relaxed each glass's atoms and volume at 0 K. So fast a quench leaves more disorder than a real glass has, and the composition may really crystallise or unmix.", "cell": "Number 3 of 3. One cell's values scatter about the glass's.", "atoms_in_the_cell": {"B": 30, "Fe": 46, "Mn": 12, "W": 14}, "structure": {"method": "A learned potential's quench, relaxed in r²SCAN by VASP.", "cubic_cell_side_angstrom": 10.276, "positions_angstrom": {"B": [[6.48, 1.62, 1.48], [0.97, 6.57, 1.16], [2.73, 6.79, 0.59], [0.8, 9.05, 5.65], [4.6, 8.6, 2.81], [8.86, 3.79, 3.52], [1.59, 3.15, 2.06], [8.01, 1.28, 0.61], [4.7, 0.83, 0.97], [1.68, 9.76, 7.0], [5.11, 3.71, 6.0], [8.53, 4.23, 10.24], [7.35, 2.79, 7.55], [2.48, 1.89, 9.14], [8.85, 0.29, 7.74], [7.25, 3.31, 9.28], [1.58, 7.8, 4.56], [7.05, 4.5, 3.28], [0.02, 4.9, 3.86], [9.22, 7.88, 9.15], [10.05, 0.87, 3.74], [10.14, 4.07, 9.64], [4.4, 7.98, 6.31], [4.74, 5.5, 8.66], [2.66, 1.43, 4.54], [3.1, 4.91, 4.44], [7.01, 0.66, 4.32], [5.7, 9.33, 8.91], [2.12, 5.04, 7.39], [4.84, 2.06, 2.23]], "Fe": [[6.5, 2.46, 3.42], [3.98, 5.07, 0.16], [0.89, 0.99, 5.65], [4.78, 1.43, 4.9], [3.29, 2.58, 0.85], [3.31, 9.08, 8.17], [5.23, 2.28, 7.34], [5.34, 4.19, 1.92], [3.55, 0.31, 2.79], [6.19, 6.45, 3.5], [7.0, 1.06, 6.28], [2.03, 7.56, 6.71], [8.25, 7.94, 3.75], [5.5, 2.73, 10.19], [0.26, 6.76, 3.2], [1.46, 5.72, 5.16], [8.67, 2.01, 4.53], [5.02, 4.55, 4.21], [8.11, 6.48, 7.87], [0.82, 0.59, 8.61], [8.49, 5.69, 4.25], [3.35, 2.97, 3.29], [6.65, 8.26, 1.98], [5.47, 7.38, 8.19], [9.19, 2.07, 6.86], [3.05, 6.64, 8.76], [7.81, 5.93, 1.78], [0.81, 2.99, 4.09], [6.16, 4.54, 7.66], [9.67, 2.23, 2.08], [4.36, 0.85, 9.15], [8.69, 4.27, 8.12], [2.93, 1.15, 7.19], [0.24, 0.07, 1.08], [7.68, 3.31, 1.53], [5.17, 9.97, 6.96], [9.41, 6.06, 10.06], [0.34, 6.13, 7.9], [2.46, 0.26, 0.32], [1.58, 5.15, 9.91], [5.75, 0.16, 2.74], [7.21, 7.82, 9.96], [9.14, 2.18, 9.5], [3.55, 3.65, 8.56], [1.0, 2.41, 0.22], [1.51, 1.14, 2.7]], "Mn": [[2.98, 9.59, 5.22], [8.84, 9.87, 9.75], [6.46, 10.17, 0.38], [10.2, 4.57, 1.71], [7.01, 1.03, 8.71], [4.66, 6.67, 1.75], [9.71, 7.26, 5.71], [10.13, 8.9, 7.56], [9.87, 4.38, 5.94], [7.49, 8.89, 7.55], [0.31, 9.19, 3.6], [6.59, 6.76, 5.89]], "W": [[2.24, 8.3, 2.23], [9.45, 8.04, 1.39], [6.59, 5.37, 9.96], [3.74, 7.09, 4.31], [4.34, 8.8, 0.43], [8.84, 9.86, 5.34], [2.86, 3.28, 5.89], [7.32, 3.88, 5.53], [2.45, 5.27, 2.35], [5.9, 9.0, 4.7], [0.97, 3.19, 7.91], [4.04, 5.65, 6.54], [1.21, 8.22, 9.8], [8.25, 0.05, 2.5]]}}, "density": {"method": "The volume that VASP's r²SCAN gave after the learned potential's quench.", "known_error": "Against 31 measured amorphous metals it was 3% high on average, and its root-mean-square error in a change was 9%.", "g_per_cm3": 9.38}}